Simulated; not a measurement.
{"material": "amorphous Ge₄₅Si₁₂Se₂₅Te₁₈", "family": "infrared chalcogenide glasses", "design": {"base": "Ge", "second": "Se", "second_percent": 25, "third": "Si", "third_percent": 12, "fourth": "Te", "fourth_percent": 18}, "nominal_atomic_percent": {"Ge": 45.0, "Se": 25.0, "Si": 12.0, "Te": 18.0}, "method": "One cell of this glass, which learned potentials quenched from the melt and DFT then relaxed. One cell's values scatter about the glass's. The melts were cooled under a load, which was chosen to bring six trial glasses near their measured densities. So fast a quench leaves more disorder than a real glass has, and the composition may really crystallise or unmix. VASP then calculated the cells in r²SCAN+rVV10 at one k-point, without spin. A cell counts as relaxed if no force is over 0.15 eV/Å. A learned potential proposes how the ions follow a strain or a field, and directions in which it slides are pinned. That can leave one cell's modulus a fifth too high. The moduli are Voigt's averages, an upper bound. Neighbours are counted within 0.4 Å of the sum of their covalent radii but not across four-membered rings, and their means are over the atoms. The mean bond length averages each kind of bond's median. The formation energy is from the elements' crystals and molecules, whose runs had their own cutoff and k-meshes, with no correction. The electrons' responses are plain r²SCAN's. The spectrum is of independent electrons on a finer mesh, with the empty bands raised by HSE06's shift. Tauc's line is fitted where α is 100,000 to 400,000 per cm. The index is at 1550 nm, from that spectrum alone. The index leaves out the defects' absorption, below the Tauc gap or under 0.25 eV in r²SCAN. A nearly gapless cell's index can be a fifth from the others'.", "check_against_measurements": {"summary": "Against measurements on chalcogenide films and glasses, this method's mean error, and its root-mean-square error in a change, were: density 3% low and 4% (32 cases, and 1 with no value); Young's modulus 14% low and 20% (32 cases); index 7% high and 11% (18 cases); dielectric constant κ 4% high and 24% (8 cases, and 2 with no value); Tauc gap 22% low and 29% (27 cases). Over amorphous materials of all sorts, they were 1% high and 2% for 50 bond lengths, and 1% high and 13% for 53 coordination numbers. Between like materials the Tauc gap did no better than predicting no change. There were too few cases to judge dielectric constant κ. No formation energy or thermal conductivity was compared.", "properties": {"density": {"bar": "met", "least_change_taken_as_resolved": "10%"}, "Young's modulus": {"bar": "missed, with an error in a change of 20%, against a bar of 13% and 44% for predicting no change", "least_change_taken_as_resolved": "22%"}, "refractive index": {"bar": "missed, with an error in a change of 11%, against a bar of 3.5% and 22% for predicting no change", "least_change_taken_as_resolved": "13%"}, "mean bond length": {"bar": "missed, with an error in a change of 2.7% among films, against a bar of 2% and 22% for predicting no change", "least_change_taken_as_resolved": "4%"}, "mean coordination number": {"bar": "missed, with an error in a change of 13% (15% among films), against a bar of 10% and 69% for predicting no change", "least_change_taken_as_resolved": "17%"}}, "failed": {"Tauc gap, between like materials": "an error in a change of 29%, against a bar of 9% and 24% for predicting no change"}}, "atoms_in_the_cell": {"Ge": 45, "Se": 25, "Si": 12, "Te": 18}, "density_g_per_cm3": 4.782, "youngs_modulus_gpa": 36.192, "mean_coordination": 3.18, "mean_bond_length_angstrom": 2.506, "formation_energy_ev_per_atom": -0.024, "static_dielectric_constant": 20.117, "refractive_index": 4.019, "tauc_gap_ev": 0.613, "bulk_modulus_gpa": 26.629, "shear_modulus_gpa": 14.21, "electronic_dielectric_constant": 13.293, "hse06_gap_between_levels_at_gamma_ev": 0.807, "failures": [], "structure_from_the_learned_potential": {"cubic_cell_side_angstrom": 13.987, "positions_angstrom": {"Ge": [[0.881, 1.01, 9.422], [7.869, 3.424, 4.145], [11.441, 2.74, 4.916], [5.578, 0.059, 7.545], [11.613, 12.806, 4.461], [5.112, 3.939, 1.286], [12.397, 2.445, 2.66], [13.29, 2.778, 6.467], [3.166, 10.041, 13.334], [0.857, 2.891, 2.764], [10.257, 0.644, 5.413], [1.599, 5.722, 5.58], [5.189, 6.228, 5.465], [8.787, 3.049, 12.319], [11.037, 4.772, 9.511], [5.557, 12.004, 2.47], [13.206, 4.397, 8.321], [11.692, 0.069, 2.253], [8.395, 1.043, 3.815], [8.099, 13.673, 13.852], [3.038, 6.097, 8.615], [10.797, 2.675, 10.857], [9.382, 3.223, 0.719], [9.245, 4.894, 7.709], [13.422, 13.132, 0.798], [7.671, 12.675, 7.892], [13.468, 13.293, 10.809], [7.046, 5.292, 9.106], [13.725, 0.644, 12.858], [11.63, 4.277, 1.07], [7.493, 4.32, 1.899], [1.633, 13.242, 1.956], [7.481, 11.699, 5.576], [13.771, 11.293, 4.575], [3.207, 11.363, 1.629], [9.684, 9.346, 13.655], [11.284, 0.458, 9.688], [9.583, 0.326, 7.782], [0.137, 7.358, 12.213], [9.442, 0.895, 1.565], [11.907, 11.551, 11.751], [9.832, 4.649, 5.125], [6.653, 11.226, 9.694], [3.14, 11.61, 5.531], [6.247, 2.43, 7.618]], "Se": [[5.331, 12.377, 11.373], [5.299, 3.633, 9.417], [10.973, 11.46, 8.12], [7.06, 11.605, 0.586], [0.398, 11.464, 7.003], [13.421, 6.103, 6.75], [11.137, 10.23, 1.482], [3.781, 5.32, 2.709], [1.413, 3.079, 5.19], [4.072, 8.004, 0.568], [4.624, 1.645, 1.836], [0.515, 6.621, 3.449], [3.342, 0.387, 8.752], [4.789, 0.107, 5.257], [7.807, 8.186, 0.857], [9.653, 10.893, 4.678], [1.265, 5.465, 13.796], [8.552, 2.498, 8.32], [12.379, 8.865, 5.608], [13.026, 8.572, 9.389], [7.524, 9.362, 10.995], [12.378, 2.682, 12.73], [4.681, 4.513, 12.965], [13.301, 0.673, 7.576], [5.845, 3.68, 5.522]], "Si": [[10.563, 9.855, 6.543], [10.173, 6.569, 10.945], [8.257, 6.546, 2.329], [3.371, 6.382, 13.177], [11.346, 10.057, 9.948], [2.365, 1.447, 1.435], [6.664, 13.439, 4.108], [9.47, 8.65, 10.01], [1.541, 5.13, 2.146], [3.612, 12.37, 9.85], [13.917, 9.27, 7.353], [12.671, 10.989, 13.986]], "Te": [[5.554, 7.216, 8.061], [2.399, 9.796, 3.553], [2.235, 8.36, 7.09], [4.516, 10.582, 8.305], [11.305, 7.086, 13.141], [10.698, 6.153, 3.011], [1.079, 3.663, 9.934], [5.585, 10.176, 4.494], [7.892, 5.571, 11.709], [9.032, 8.122, 7.564], [7.596, 7.164, 4.679], [2.995, 7.558, 10.988], [2.157, 1.604, 12.913], [1.156, 13.635, 4.46], [1.507, 11.512, 10.879], [0.584, 9.247, 0.162], [6.804, 1.363, 12.195], [9.682, 12.958, 11.691]]}}, "structure_relaxed_by_dft": {"cubic_cell_side_angstrom": 13.985, "positions_angstrom": {"Ge": [[0.694, 0.859, 9.253], [7.859, 3.421, 4.191], [11.45, 2.714, 4.874], [5.462, 13.837, 7.541], [11.673, 12.913, 4.497], [5.174, 3.896, 1.289], [12.444, 2.45, 2.642], [13.263, 2.761, 6.452], [3.284, 10.012, 13.386], [0.9, 2.9, 2.785], [10.221, 0.645, 5.434], [1.671, 5.682, 5.69], [5.074, 6.073, 5.474], [8.802, 3.191, 12.402], [10.914, 4.769, 9.408], [5.64, 12.036, 2.407], [13.157, 4.305, 8.364], [11.748, 0.089, 2.254], [8.372, 1.059, 3.827], [8.118, 13.797, 13.865], [2.923, 6.102, 8.675], [10.705, 2.76, 10.877], [9.483, 3.276, 0.778], [9.083, 5.095, 7.614], [13.462, 13.214, 0.735], [7.648, 12.621, 7.714], [13.419, 13.357, 10.807], [6.896, 5.012, 9.262], [13.713, 0.767, 12.81], [11.715, 4.376, 1.141], [7.543, 4.322, 1.927], [1.687, 13.248, 1.878], [7.564, 11.649, 5.403], [13.675, 11.233, 4.42], [3.302, 11.386, 1.629], [9.749, 9.322, 13.689], [11.049, 0.481, 9.876], [9.519, 0.317, 7.808], [0.247, 7.424, 12.201], [9.502, 0.941, 1.592], [11.895, 11.575, 11.731], [9.864, 4.562, 5.184], [6.662, 11.24, 9.581], [2.843, 11.748, 5.66], [6.124, 2.247, 7.619]], "Se": [[5.332, 12.503, 11.184], [5.046, 3.359, 9.441], [11.172, 11.488, 8.093], [7.055, 11.726, 0.406], [0.384, 11.386, 6.867], [13.45, 6.05, 6.828], [11.229, 10.308, 1.455], [3.82, 5.239, 2.739], [1.437, 3.041, 5.224], [4.121, 7.989, 0.709], [4.686, 1.589, 1.797], [0.614, 6.639, 3.564], [2.967, 0.255, 8.645], [4.78, 0.029, 5.196], [7.93, 8.311, 1.083], [9.783, 10.916, 4.592], [1.304, 5.486, 13.836], [8.449, 2.509, 8.237], [12.34, 8.764, 5.61], [13.095, 8.565, 9.415], [7.56, 9.479, 11.017], [12.354, 2.794, 12.708], [4.717, 4.515, 12.986], [13.194, 0.598, 7.407], [5.762, 3.581, 5.478]], "Si": [[10.598, 9.926, 6.514], [10.155, 6.587, 10.932], [8.264, 6.565, 2.439], [3.424, 6.397, 13.27], [11.401, 10.066, 9.906], [2.417, 1.473, 1.435], [6.675, 13.447, 4.076], [9.482, 8.706, 10.021], [1.57, 5.153, 2.195], [3.497, 12.306, 9.791], [13.904, 9.175, 7.312], [12.769, 11.029, 13.953]], "Te": [[5.465, 7.013, 8.09], [2.488, 9.925, 3.634], [2.242, 8.352, 7.092], [4.507, 10.489, 8.302], [11.378, 7.117, 13.078], [10.698, 6.145, 3.161], [1.136, 3.434, 9.802], [5.953, 10.032, 4.14], [7.891, 5.712, 11.881], [8.945, 8.321, 7.572], [7.524, 7.007, 4.821], [3.091, 7.608, 11.071], [2.161, 1.722, 12.925], [1.094, 13.6, 4.395], [1.505, 11.562, 11.11], [0.67, 9.28, 0.184], [6.855, 1.458, 12.182], [9.564, 12.886, 11.641]]}}, "run_times": ["melt and quench on a learned NEP in LAMMPS, and an anneal on PET-MAD-S 1.6, 6 runs (100 atoms): 775 to 858 s each on 4 vCPUs (Intel Xeon).", "r²SCAN+rVV10 relaxation in VASP, 6 runs (100 atoms): 624 to 1,291 s each on 16 vCPUs (AMD EPYC, Intel Xeon).", "r²SCAN response to a field in VASP, 4 runs (100 atoms): 1,517 to 2,953 s each on 16 vCPUs (AMD EPYC, Intel Xeon).", "r²SCAN+rVV10 force constants in VASP, 4 runs (100 atoms): 458 to 682 s each on 16 vCPUs (AMD EPYC, Intel Xeon).", "r²SCAN+rVV10 elastic constants in VASP, 6 runs (100 atoms): 732 to 1,248 s each on 16 vCPUs (AMD EPYC, Intel Xeon).", "HSE06 levels in VASP, 4 runs (100 atoms): 120 to 216 s each on 16 vCPUs (AMD EPYC, Intel Xeon).", "r²SCAN optical spectrum in VASP, 4 runs (100 atoms): 433 to 764 s each on 16 vCPUs (AMD EPYC)."]}